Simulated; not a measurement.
{"formula": "SbSiTe3", "space_group": "R-3", "property": "point defect", "of": {"defect": "Te vacancy"}, "method": {"name": "HSE06 supercell at one k-point, with the atoms held where r²SCAN+rVV10 left them after a search in PBEsol, and corrected for its size", "program": "VASP 6.6.1, with our DFT code for the band gap and the permittivities, and pydefect 0.10.1 for the correction", "known_error": "Seven anion vacancies' levels were 0.5 eV from measured ones on average."}, "notes": ["Charges from +2 to −4 were calculated, in a supercell of 50 atoms whose images lie 11.0 Å apart. There, at one mean-value k-point, away from Γ, VASP relaxed 16 defect structures with PBEsol, and then, with r²SCAN+rVV10, the best at each charge that the defect held. A relaxation stops, often at its first step in the second functional, once it is predicted to gain under 4 meV more in the first or 8 meV in the second, and that gain is counted. One that runs out of steps may have up to 50 meV left. The size correction (after Kumagai and Oba) uses a static permittivity of 11 to 45 by axis.", "The remaining notes are on the crystal's structure and ground state.", "Without spin–orbit coupling, a narrow gap in r²SCAN+rVV10 of a compound of Sb, Te, Hg or Tl can be too wide as well as too narrow.", "With spin–orbit coupling a gap in r²SCAN+rVV10 is usually too narrow, so it needn't be nearer the real one than the gap without."], "caution": "Some of these results are doubtful; see the notes after them.", "values": {"host_band_gap_eV": 0.92}, "structure": {"cell": {"a": 7.204, "c": 21.642}, "sites": [["Sb", "6c", 0, 0, 0.1666], ["Si", "6c", 0, 0, 0.4468], ["Te", "18f", -0.0001, 0.3321, 0.5904]], "relaxed_in": "r²SCAN+rVV10", "starting_structure": "a calculated one from the Open Quantum Materials Database"}, "ground_state": {"method": "r²SCAN+rVV10", "program": "our DFT code", "energy_above_hull_meV_per_atom": 0, "magnetic_order": "none"}, "notes_on_the_results": {"notes": ["VASP then ran HSE06 on four of the defect's structures and on the perfect cell, with the atoms held. Those are the states that were stable in r²SCAN or might become so, and the hybrid hasn't tested any other charge. The valence-band top is the perfect cell's highest level, moved by r²SCAN's step from its k-point to the true top, and the gap of 0.9 eV is HSE06's by our DFT code. These values leave out spin–orbit coupling, which narrows the ground state's gap by 0.22 eV.", "As the Fermi level rises through the gap, the defect's charge seems to go from 0 to −2, then −4. (0/−2) isn't settled: at a charge of −1, its hole might trap itself in so polar a crystal, and no distortion that would trap it was calculated. Whatever that state's energy, the charges 0 and −2 cross 0.18 eV above the valence-band top and 0.74 eV below the conduction-band bottom. The charge of 0 may not be stable at all, since the state at a charge of −1 may lie lower. (−2/−4) isn't settled: at a charge of −3, its hole might trap itself in so polar a crystal, and no distortion that would trap it was calculated. Whatever that state's energy, the charges −2 and −4 cross 0.71 eV above the valence-band top and 0.21 eV below the conduction-band bottom. The charge of −2 may not be stable at all, since the state at a charge of −3 may lie lower. No positive state was found to be stable in the gap (though the crossing (+1/0) lies only 0.11 eV inside the valence band).", "Counting from the valence-band top, the study from r²SCAN+rVV10's energies, in the same gap, has (0/−2) unsettled at 0.16 eV; (−2/−4) unsettled at 0.58 eV. Not all of that study's levels are settled.", "At a charge of 0, its nearest Si (at first 2.52 Å away) moves about 0.5 Å inwards. At a charge of −2, one Sb atom nearby moves 2.4 Å, into the empty site, and then has 1 Si at 2.63 Å, 1 Te at 2.93 Å and 1 Sb at 2.99 Å. At a charge of −4, one Sb atom nearby moves 3.1 Å, into the empty site, and then has 1 Si at 2.51 Å and 1 Sb at 2.87 Å.", "At a charge of −2 it has in effect become Sb on Te's site beside a vacancy of Sb. No barrier to that change was calculated, so a plain vacancy may persist, with other levels. Only the nearest neighbours are listed, so longer bonds may be left out."]}, "run_times": {"this_property": ["Our DFT code, r²SCAN single point, 2 runs (10 atoms): 11 s (32 k-points) and 14 s (5×5×5 k-mesh) on 4 vCPUs (Intel Xeon).", "Our DFT code, r²SCAN single point with band energies, 5 runs (10 atoms): from 12 s (4×4×4 k-mesh, bands at 4 k-points) to 41 s (81 k-points, bands at 90 k-points) on 4 vCPUs (Intel Xeon), summing to 1.7 min.", "Our DFT code, HSE06 single point with band energies (10 atoms, 4×4×4 k-mesh, bands at 2 k-points): 79 s on 16 vCPUs (AMD EPYC).", "Our DFT code, r²SCAN DFPT Γ-point phonons, permittivity and Born charges with their ground state (10 atoms, 5×5×5 k-mesh, further k-points of its own for the field's response): 8.8 min on 4 vCPUs (Intel Xeon 6975P-C).", "pydefect, finite-size charge corrections, 23 runs: 2 to 4 s each on 4 vCPUs (AMD EPYC), summing to 57 s.", "Its runs, timed or not, include those on the perfect crystal, and the semilocal search for the defect's structures."]}}